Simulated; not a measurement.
{"formula": "KCdSb", "space_group": "P4/nmm", "property": "point defect", "of": {"defect": "Mn on Cd's site"}, "method": {"name": "r²SCAN+rVV10 supercell at one k-point, searched from several starting structures in PBEsol, corrected for its size, and set against HSE06's band edges", "program": "VASP 6.6.1, with our DFT code for the band edges and the permittivity, and pydefect 0.10.1 for the correction", "known_error": "Twenty-nine levels of Ti to Cu, nearly all in tetrahedral semiconductors, were 0.2 eV from measured ones on average, but both in gaps of over 3.5 eV were 0.8 too high; formation energies were 0.5 eV off for Schottky and Frenkel pairs, nearly all in halides, and a like calculation of neutral oxygen vacancies was 0.8 eV off; those tests had no host whose gap r²SCAN closes."}, "notes": ["Where Mn has a partly filled d or f shell, its levels are less sure, since r²SCAN misplaces such a shell.", "The remaining notes are on the crystal's structure and ground state.", "A real form can lie above another if it is made at high pressure or temperature. DFT can also misrank two forms, as r²SCAN puts rutile above anatase, and hcp Co above bcc."], "caution": "Some of these results are doubtful; see the notes after them.", "structure": {"origin_choice": 2, "cell": {"a": 4.786, "c": 8.218}, "sites": [["K", "2c", 0.25, 0.25, 0.3431], ["Cd", "2a", 0.75, 0.25, 0], ["Sb", "2c", 0.25, 0.25, 0.7877]], "relaxed_in": "r²SCAN+rVV10", "starting_structure": "a calculated one from the Materials Project"}, "values": {"host_band_gap_eV": 0.37, "stable_charges": [0], "transition_levels": [], "formation_energy_with_fermi_level_at_valence_band_top_eV": {"+1": 0.63, "0": 0.16}, "formation_energy_with_fermi_level_in_mid_gap_eV": 0.16, "growth_for_these_energies": {"favours_the_defect": "most", "chemical_potentials_from_elements_at_0_K_eV": {"Mn": -0.09, "Cd": 0.0}, "in_equilibrium_with": ["solid KMnSb from the Materials Project"]}, "unpaired_electrons": {"0": 5}}, "ground_state": {"method": "r²SCAN+rVV10", "program": "our DFT code", "energy_above_hull_meV_per_atom": 6, "magnetic_order": "none"}, "notes_on_the_results": {"notes": ["Charges from +3 to −1 were calculated, in a supercell of 48 atoms whose images lie 12.6 Å apart. There, at one mean-value k-point, away from Γ, VASP relaxed 24 defect structures with PBEsol, and then, with r²SCAN+rVV10, the best at each charge that the defect held. A relaxation stops, often at its first step in the second functional, once it is predicted to gain under 4 meV more in the first or 8 meV in the second, and that gain is counted. One that runs out of steps may have up to 50 meV left. The size correction (after Kumagai and Oba) uses a static permittivity of 9.7 to 19.0 by axis, from our DFT code's perturbation theory with r²SCAN. That functional gives this crystal a direct gap of only 0.08 eV, so the permittivity is a rough one, from a coarse k-mesh that avoids the points of high symmetry.", "Aligned by the mean electrostatic potential, HSE06's valence-band top lies 0.12 eV below r²SCAN+rVV10's, and its conduction-band bottom 0.22 eV above r²SCAN+rVV10's, whose gap is 0.04 eV with the supercell's settings. Since its bands meet or nearly do, r²SCAN+rVV10's edges needn't be the same states as HSE06's, so whatever rests on them is rough. Spin–orbit coupling is left out, and may narrow that gap by up to a few tenths of an eV. Unless it is said below, a deep level stays put while those edges move, so its depth changes by that edge's shift.", "The defect is neutral at every Fermi level, with no level in the gap. No positive state was found to be stable in the gap (though the crossing (+1/0) lies only 0.47 eV inside the valence band).", "At a charge of 0, with five unpaired electrons and 97% of the atoms' spin on one Mn, it has 4 Sb at 2.89 Å and 4 Cd at 3.35 Å, where Cd had 4 Sb at 2.96 Å and 4 Cd at 3.38 Å.", "With the Fermi level at the valence-band top, the formation energy is 2.30 eV at a charge of +3 and 1.38 eV at +2. By these runs those charges are never stable, and in a larger cell the defect may not keep them.", "Elemental Mn is taken as antiferromagnetic, body-centred cubic δ-Mn. That came out below α-Mn, the real form at room temperature, in the collinear magnetic orders that we calculated.", "At a charge of +1, where it isn't stable, the last carriers may be the band's own, which only so small a cell holds near the defect. Only the nearest neighbours are listed, so longer bonds may be left out.", "The remaining notes are on the crystal's structure and ground state.", "The crystal lies 6 meV per atom above another structure of this formula, one built by analogy with a form of NaCdSb, in space group Pnma.", "In r²SCAN+rVV10, a gap as narrow as this crystal's is often half the real one, or less."]}, "run_times": {"this_property": ["Our DFT code, r²SCAN single point, 2 runs (6 atoms): 9 s (75 k-points) and 17 s (486 k-points) on 4 vCPUs.", "Our DFT code, r²SCAN single point with band energies, 4 runs (6 atoms, 256 k-points): from 11 s (bands at 4 k-points) to 20 s (bands at 126 k-points) on 4 vCPUs (AMD EPYC), summing to 58 s.", "Our DFT code, HSE06 single point with band energies, 6 runs (6 atoms, 72 k-points): from 50 s (bands at 3 k-points) to 77 s (bands at 6 k-points) on 16 vCPUs (AMD EPYC), summing to 6.1 min.", "Our DFT code, r²SCAN single point with band energies (6 atoms, 108 k-points, bands at 4 k-points): 6 s on 4 vCPUs (AMD EPYC).", "Our DFT code, r²SCAN DFPT permittivity and Born charges with their ground state (6 atoms, 75 k-points): 4.0 min on 4 vCPUs (AMD EPYC).", "Our DFT code, r²SCAN DFPT Γ-point phonons with their ground state (6 atoms, 75 k-points): 8.1 min on 4 vCPUs (AMD EPYC).", "pydefect, finite-size charge corrections, 24 runs: 2 to 3 s each on 4 vCPUs, summing to 49 s.", "Its runs, timed or not, include those on the perfect crystal, and any on an element, but not those behind its hull of competing phases."]}}